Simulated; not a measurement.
{"series": "In in place of Al at the grain boundaries of CuAl2 (θ phase)", "what_changes": "the boundary", "about": "These values are gathered from the members' own records, and the series may have further members that aren't given here. A pair of members is compared in the methods that have both. The methods disagree on it if two put it in opposite orders, each by more than any stated margin, and it's otherwise too close to tell if one is within that margin. Signs are counted likewise. A percentage is null where the mean size is within the margin. Agreement between methods doesn't show that they're right.", "quantities": [{"quantity": "segregation energy, in eV: the guest's lowest form at the boundary less its lowest in the bulk, so negative where it's bound", "methods_and_checks": ["r²SCAN relaxations, from a learned potential's search, with the other methods as single points on those structures, scaled to their own lattices. They're at 0 K, with one guest in a small periodic cell. A guest is kept to its named sort of site, in the bulk too, though it may prefer another. In our tests on 6 cases in conducting compounds, twice the area moved the lowest segregation energy by 0.03 eV on average (3% of the mean size, and at most 0.05 eV), and the change in the work of separation by 0.02 eV on average (2% of the mean size, and at most 0.03 eV). Harder searches on other potentials found a form over 0.05 eV lower, in the bulk or at the boundary, in 1 of 20 random cases, and on the faces in 1 of 20. The wider cells were of NiAl, RuAl and TiN, the searches were in those, ZrN and TaN, and neither had a silicide or an antisite. Too few measurements could be compared to pass or fail our segregation energies in conducting compounds. Against the only one, a loosely measured free energy in NiAl, r²SCAN bound the guest too strongly, by 438% of the measured size."], "members": [{"member": "Σ5 (310)[001] symmetric tilt boundary", "r²SCAN": -0.35, "PBEsol": -0.32, "RPBE": -0.33}, {"member": "(211) twin boundary", "r²SCAN": -0.2, "PBEsol": -0.18, "RPBE": -0.18}], "agreement": {"margin": 0.05, "all methods": {"on_each_member's_sign": {"agree": 2, "disagree": 0}, "on_each_pair's_order": {"agree": 1, "disagree": 0}}, "PBEsol against r²SCAN": {"on_each_member's_sign": {"agree": 2, "disagree": 0}, "on_each_pair's_order": {"agree": 1, "disagree": 0}, "mean_difference": 0.025, "mean_absolute_difference_as_percent_of_the_mean_size": 9.1, "mean_absolute_difference_in_changes_between_members_as_percent_of_their_mean_size": 6.7}, "RPBE against r²SCAN": {"on_each_member's_sign": {"agree": 2, "disagree": 0}, "on_each_pair's_order": {"agree": 1, "disagree": 0}, "mean_difference": 0.02, "mean_absolute_difference_as_percent_of_the_mean_size": 7.3, "mean_absolute_difference_in_changes_between_members_as_percent_of_their_mean_size": 0.0}}}, {"quantity": "change in the ideal work of separation, in eV for each guest, when the boundary is parted into two free faces, with the guest in its lowest form on or just under either face", "methods_and_checks": ["r²SCAN relaxations, from a learned potential's search, with the other methods as single points on those structures, scaled to their own lattices. They're at 0 K, with one guest in a small periodic cell. A guest is kept to its named sort of site, in the bulk too, though it may prefer another. In our tests on 6 cases in conducting compounds, twice the area moved the lowest segregation energy by 0.03 eV on average (3% of the mean size, and at most 0.05 eV), and the change in the work of separation by 0.02 eV on average (2% of the mean size, and at most 0.03 eV). Harder searches on other potentials found a form over 0.05 eV lower, in the bulk or at the boundary, in 1 of 20 random cases, and on the faces in 1 of 20. The wider cells were of NiAl, RuAl and TiN, the searches were in those, ZrN and TaN, and neither had a silicide or an antisite. Too few measurements could be compared to pass or fail our changes to cohesion in conducting compounds. r²SCAN had the right sign for 0 of 2 guests that mechanical tests find to strengthen NiAl's boundaries, or for 2 of 2 with the guest left where the cut finds it. No other compound was checked."], "members": [{"member": "Σ5 (310)[001] symmetric tilt boundary", "r²SCAN": -0.6, "PBEsol": -0.58, "RPBE": -0.63}, {"member": "(211) twin boundary", "r²SCAN": -0.63, "PBEsol": -0.57, "RPBE": -0.65}], "agreement": {"margin": 0.05, "all methods": {"on_each_member's_sign": {"agree": 2, "disagree": 0}, "on_each_pair's_order": {"agree": 0, "disagree": 0, "too_close_to_tell": 1}}, "PBEsol against r²SCAN": {"on_each_member's_sign": {"agree": 2, "disagree": 0}, "on_each_pair's_order": {"agree": 0, "disagree": 0, "too_close_to_tell": 1}, "mean_difference": 0.04, "mean_absolute_difference_as_percent_of_the_mean_size": 6.5, "mean_absolute_difference_in_changes_between_members_as_percent_of_their_mean_size": null}, "RPBE against r²SCAN": {"on_each_member's_sign": {"agree": 2, "disagree": 0}, "on_each_pair's_order": {"agree": 0, "disagree": 0, "too_close_to_tell": 1}, "mean_difference": -0.025, "mean_absolute_difference_as_percent_of_the_mean_size": 4.1, "mean_absolute_difference_in_changes_between_members_as_percent_of_their_mean_size": null}}}]}